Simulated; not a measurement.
{"formula": "CaCu2GeS4", "space_group": "I-42m", "property": "elastic stiffness", "method": {"name": "r²SCAN, from the stresses under strains of about 1% with the atoms relaxed, at 0 K", "program": "dft", "known_error": "In our tests of r²SCAN on semiconductors and insulators without moments, the bulk modulus was typically 6% from the measured one (167 crystals), and the shear modulus 4%, mostly too high (57)."}, "notes": ["The constants are the independent ones, in Voigt's notation, with x along a and y in the plane of a and b.", "The first three moduli are a polycrystal's, as Hill's means of Reuss's and Voigt's bounds, and they give the sound speeds and the Debye temperature. The hydrostatic bulk modulus is a single crystal's, in the limit of zero pressure. The minimum conductivity is Cahill's estimate of what vibrations alone would carry in the same solid fully disordered, at high temperature, and isn't the crystal's.", "An elastically stable crystal can still have unstable vibrations.", "The remaining notes are on the crystal's structure and ground state.", "r²SCAN puts Cu's and Ag's filled d levels too high, so such a compound's gap is typically 0.6 to 1.1 eV too narrow, and can close."], "values": {"bulk_modulus_GPa": 64.2, "shear_modulus_GPa": 16.6, "young_modulus_GPa": 45.8, "poisson_ratio": 0.38, "elastically_stable": true, "elastic_constants_GPa": {"C11": 104, "C12": 68.8, "C13": 59.3, "C33": 57.4, "C44": 25.6, "C66": 16.4}, "density_g_per_cm3": 3.74, "hydrostatic_bulk_modulus_GPa": 57.3, "bulk_modulus_bounds_GPa": [57.3, 71.1], "shear_modulus_bounds_GPa": [14.5, 18.7], "universal_anisotropy_index": 1.7, "bulk_over_shear_modulus": 3.87, "young_moduli_along_x_y_z_GPa": [41.1, 41.1, 16.6], "linear_compressibilities_along_x_y_z_per_TPa": [-0.66, -0.66, 18.8], "longitudinal_sound_speed_km_per_s": 4.8, "transverse_sound_speed_km_per_s": 2.11, "mean_sound_speed_km_per_s": 2.38, "debye_temperature_K": 259, "minimum_lattice_thermal_conductivity_W_per_m_K": 0.67}, "structure": {"cell": {"a": 5.884, "c": 9.432}, "sites": [["Ca", "2a", 0, 0, 0], ["Cu", "4d", 0, 0.5, 0.25], ["Ge", "2b", 0, 0, 0.5], ["S", "8i", 0.2134, 0.2134, 0.3579]], "relaxed_in": "r²SCAN", "starting_structure": "a calculated one from the Alexandria database"}, "ground_state": {"method": "r²SCAN", "program": "dft", "energy_above_hull_meV_per_atom": 65, "magnetic_order": "none"}, "run_times": {"this_property": ["r²SCAN relaxation in a fixed cell for the elastic constants, 2 runs (8 atoms, 5×5×5 k-mesh, 4 steps): 11 to 13 s each on 16 vCPUs (AMD EPYC).", "r²SCAN relaxation in a fixed cell for the elastic constants, 3 runs (8 atoms, 5×5×5 k-mesh): from 12 s (2 steps) to 27 s (5 steps) on 4 vCPUs (AMD EPYC), summing to 64 s.", "Together these used 11 vCPU-minutes."]}}